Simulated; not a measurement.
{"formula": "Li5V(PO4)2F2", "space_group": "P2_1/c", "property": "Bader charges", "method": {"name": "r²SCAN+U (U = 1 eV on V), with Bader's analysis of the density", "program": "our DFT code", "known_error": "In our tests on over 100 crystals, our DFT code's and VASP's mean charges of an element differed by 0.01 e in the median, and by about 0.3 e at most, in perchlorates, where our DFT code's match a calculation with all the electrons."}, "notes": ["Sites are numbered by element in the order of the structure's list, and are given only where an element's atoms differ by 0.05 e or more.", "A Bader charge is not an oxidation state: in a salt it's usually smaller, and in an alloy it also counts how the atoms share the space.", "Our own script averages the atoms' charges, and gives any maximum of the density on a bond between two like atoms of a non-metal or metalloid to those atoms.", "The remaining notes are on the crystal's structure and ground state.", "In our tests on oxides, the gap in r²SCAN with a U missed measured ones by 0.5 eV on average, and was about as often too wide as too narrow.", "r²SCAN+U can choose the wrong magnetic order, or give one to a crystal that really has none."], "caution": "The crystal's structure or ground state is in some doubt; see the notes after the results.", "structure": {"cell": {"a": 6.362, "b": 10.755, "c": 10.357, "beta": 89.95}, "sites": [["Li", "2a", 0, 0, 0], ["Li", "2c", 0, 0, 0.5], ["Li", "4e", 0.0095, 0.166, 0.2689], ["Li", "4e", 0.2408, 0.0825, 0.7724], ["Li", "4e", 0.2446, 0.7237, 0.0258], ["Li", "4e", 0.4628, 0.6629, 0.2556], ["V", "2b", 0.5, 0, 0], ["V", "2d", 0.5, 0, 0.5], ["P", "4e", 0.2405, 0.5792, 0.7443], ["P", "4e", 0.248, 0.2448, 0.5237], ["O", "4e", 0.0454, 0.5122, 0.6951], ["O", "4e", 0.053, 0.1836, 0.4679], ["O", "4e", 0.2379, 0.7181, 0.7159], ["O", "4e", 0.2572, 0.2441, 0.6719], ["O", "4e", 0.261, 0.1186, 0.9744], ["O", "4e", 0.2619, 0.5565, 0.8915], ["O", "4e", 0.4405, 0.5176, 0.6842], ["O", "4e", 0.4426, 0.1766, 0.4651], ["F", "4e", 0.2741, 0.5293, 0.133], ["F", "4e", 0.2889, 0.625, 0.4401]], "relaxed_in": "r²SCAN+U (U = 1 eV on V)", "starting_structure": "a measured one from the Crystallography Open Database"}, "values": {"mean_charges_e": {"Li": 0.91, "V": 2.03, "P": 3.88, "O": -1.58, "F": -0.84}, "charges_of_unlike_sites_e": {"O1": -1.62, "O2": -1.62, "O3": -1.62, "O4": -1.63, "O5": -1.55, "O6": -1.54, "O7": -1.54, "O8": -1.54}, "mean_basin_volumes_Å3": {"Li": 3.2, "V": 7.9, "P": 2.7, "O": 15.0, "F": 13.9}}, "ground_state": {"method": "r²SCAN+U", "program": "our DFT code", "energy_above_hull_meV_per_atom": 5, "magnetic_order": "ferrimagnetic", "kind_of_order_is_decided_in_this_method": false}, "notes_on_the_results": {"notes": ["The remaining notes are on the crystal's structure and ground state.", "The magnetic order is undecided, since the lowest states are too close to rank with confidence. Its opposed V moments are equal, as in an antiferromagnet, and it counts as ferrimagnetic only because no symmetry relates their sites."]}, "run_times": {"this_property": ["Our DFT code, r²SCAN+U single point with Bader charges (72 atoms, 54 k-points, spin-polarised): 2.2 min on 16 vCPUs (AMD EPYC)."]}}